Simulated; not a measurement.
{"formula": "Li2PdBr6", "space_group": "P-31m", "property": "one free layer's structure and bands, and the energy to peel it off the crystal", "method": {"name": "r²SCAN+rVV10, with HSE06 for the gap that is marked so", "program": "dft", "known_error": "In our tests its exfoliation energies lay within the wide scatter of measurements for three crystals and 35% under the one measurement for a fourth, the gaps of 11 monolayers were on average a fifth narrower than tunnelling spectra give on a substrate (which itself narrows them), and the ionisation energies of three dichalcogenides were within 0.15 eV of the usual values on a substrate, so that with the narrow gaps their affinities came out 0.4 to 0.6 eV too large, while wide-gap BN's ionisation energy was 1.5 eV too small. Those tests were all without HSE06."}, "notes": ["The layer's values leave out spin–orbit coupling.", "The shortest contact between the crystal's layers is Br–Br.", "The layer was relaxed with about 14 Å of vacuum between its images, keeping its symmetry, and wasn't tested for distortions or unstable vibrations. Its cell is converged to about 0.3% by its stress, with any steps made between relaxations in fixed cells.", "The space group and the ground state are the bulk crystal's, as are the sizes of the errors in the later notes, though their warnings about the method hold for the layer too.", "The remaining notes are on the crystal's structure and ground state.", "In our tests on compounds of Rh, Ir, Pd, Pt or Au with oxygen or a halogen, the gap in r²SCAN+rVV10 was typically 30 to 50% narrower than HSE06's, which may itself be too wide."], "caution": "Some of these results are doubtful; see the notes after them.", "structure": {"free_layer": {"layer_group_in_its_standard_setting": "p-31m", "cell": {"a": 6.495, "b": 6.495, "gamma": 120.0}, "columns": ["element", "x", "y", "height_Å"], "atoms": [["Li", 0.3333, 0.6667, 0.0], ["Li", 0.6667, 0.3333, 0.0], ["Pd", 0.0, 0.0, 0.0], ["Br", 0.0, 0.3105, -1.455], ["Br", 0.3105, 0.0, -1.455], ["Br", 0.6895, 0.6895, -1.455], ["Br", 0.0, 0.6895, 1.455], ["Br", 0.3105, 0.3105, 1.455], ["Br", 0.6895, 0.0, 1.455]], "relaxed_in": "r²SCAN+rVV10"}, "bulk_crystal": {"cell": {"a": 6.479, "c": 6.248}, "sites": [["Li", "2c", "1/3", "2/3", 0], ["Pd", "1a", 0, 0, 0], ["Br", "6k", 0.3119, 0, 0.2327]], "relaxed_in": "r²SCAN+rVV10", "starting_structure": "a calculated one, made by putting other elements into a structure from the Materials Project or the Crystallography Open Database and relaxing it with the learned potential PET-OMat"}}, "values": {"exfoliation_energy_meV_per_Å2": 11.4, "exfoliation_energy_meV_per_atom": 46, "exfoliation_energy_from_a_better_stacking_meV_per_Å2": 13.7, "layer_band_gap_eV": 1.54, "layer_gap_is_direct": null, "layer_least_direct_gap_eV": 1.6, "layer_least_direct_gap_at": "a point 0.5 of the way from Γ to K", "layer_band_gap_hse06_eV": 2.21, "layer_ionisation_energy_eV": 7.44, "layer_electron_affinity_eV": 5.9, "layer_magnetic_order": "none", "layer_thickness_between_outermost_nuclei_Å": 2.91, "layer_strain_when_freed_percent": 0.2, "layer_spacing_in_the_crystal_Å": 6.25, "shortest_contact_between_layers_Å": 3.9}, "ground_state": {"method": "r²SCAN+rVV10", "program": "dft", "energy_above_hull_meV_per_atom": 0, "magnetic_order": "none"}, "notes_on_the_results": {"notes": ["By an estimate from runs of rigid layers, the crystal would gain 2.2 meV/Å² by sliding its layers to another stacking.", "The layer's gap comes out indirect, with its valence top at Γ and its conduction bottom at a point 0.5 of the way from Γ to K, but by under 0.1 eV, too little for the method to settle.", "In HSE06, by the DFT code, at the same positions and without spin–orbit coupling, the layer's gap is 2.21 eV, indirect by 0.12 eV. The crystal's gap in HSE06 is 2.01 eV."]}, "run_times": {"this_property": ["r²SCAN+rVV10 single point, 9 runs (9 atoms): from 6 s (16 k-points, cell with vacuum) to 15 s (80 k-points) on 4 vCPUs (AMD EPYC), summing to 84 s.", "r²SCAN+rVV10 relaxation in a fixed cell, 3 runs (9 atoms, 16 k-points, cell with vacuum, 4 steps): 9 to 15 s each on 4 vCPUs (AMD EPYC), summing to 37 s.", "r²SCAN+rVV10 single point with band energies (9 atoms, 16 k-points, bands at 18 k-points, cell with vacuum): 11 s on 4 vCPUs (AMD EPYC).", "r²SCAN+rVV10 single point with band energies (9 atoms, 16 k-points, bands at 32 k-points, cell with vacuum): 8 s on 16 vCPUs (AMD EPYC).", "HSE06 single point with band energies (9 atoms, 32 k-points, bands at 5 k-points, cell with vacuum): 22 s on 32 vCPUs (AMD EPYC).", "HSE06 single point with band energies (9 atoms, 81 k-points, bands at 6 k-points): 22 s on 16 vCPUs (AMD EPYC).", "Together these used 29 vCPU-minutes."]}}